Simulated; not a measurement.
{"formula": "Cr2S3", "space_group": "R-3c", "property": "Bader charges", "method": {"name": "r²SCAN, with Bader's analysis of the density", "program": "our DFT code", "known_error": "In our tests on over 100 crystals, our DFT code's and VASP's mean charges of an element differed by 0.01 e in the median, and by about 0.3 e at most, in perchlorates, where our DFT code's match a calculation with all the electrons."}, "notes": ["A Bader charge is not an oxidation state: in a salt it's usually smaller, and in an alloy it also counts how the atoms share the space.", "Our own script averages the atoms' charges, and gives any maximum of the density on a bond between two like atoms of a non-metal or metalloid to those atoms.", "The remaining notes are on the crystal's structure and ground state.", "r²SCAN can choose the wrong magnetic order, or give one to a crystal that really has none."], "caution": "The crystal's structure or ground state is in some doubt; see the notes after the results.", "values": {"mean_charges_e": {"Cr": 1.41, "S": -0.94}, "mean_basin_volumes_Å3": {"Cr": 9.7, "S": 22.0}}, "structure": {"cell": {"a": 6.036, "c": 16.265}, "sites": [["Cr", "12c", 0, 0, 0.1536], ["S", "18e", 0.3065, 0, 0.25]], "relaxed_in": "r²SCAN", "starting_structure": "a guess, made by putting other elements into a known structure and scaling its cell"}, "ground_state": {"method": "r²SCAN", "program": "our DFT code", "energy_above_hull_meV_per_atom": 7, "magnetic_order": "ferromagnetic"}, "notes_on_the_results": {"notes": ["The remaining notes are on the crystal's structure and ground state.", "The crystal lies 7 meV per atom above another structure of this formula, a measured one (COD 9007441) in space group R-3.", "Without a U, the gap in r²SCAN of a compound with moments on an open d shell can be several times too narrow."]}, "run_times": {"this_property": ["Our DFT code, r²SCAN single point with Bader charges (10 atoms, 6×6×6 k-mesh, spin-polarised): 21 s on 4 vCPUs (AMD EPYC)."]}}